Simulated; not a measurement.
{"formula": "BeS", "space_group": "P6_3mc", "property": "effective masses", "method": {"name": "r²SCAN without spin–orbit coupling or phonons, as the bare bands' conductivity masses, averaged over each edge's carriers at 300 K", "program": "The DFT code and BoltzTraP2 26.3.1", "known_error": "In our tests against HSE06 with spin–orbit coupling, r²SCAN's mean masses were 8% off for the electrons of 12 semiconductors and 13% off for the holes of nine, which were mostly too light."}, "notes": ["A carrier's mass is the harmonic mean over directions.", "The distance to the next band is the least at one k-point, among the states within 0.1 eV of the edge.", "Spin–orbit coupling splits a degenerate valence top, and can make the holes' density-of-states mass lighter.", "The remaining notes are on the crystal's structure and ground state.", "The gap in r²SCAN is typically 20 to 30% too narrow, by our tests."], "structure": {"cell": {"a": 3.434, "c": 5.661}, "sites": [["Be", "2b", "1/3", "2/3", 0], ["S", "2b", "1/3", "2/3", 0.374]], "relaxed_in": "r²SCAN", "starting_structure": "a calculated one from the Alexandria database"}, "values": {"electron_mass_mₑ": 0.42, "electron_masses_by_direction_mₑ": {"in the ab plane": 0.52, "along c": 0.3}, "electron_density_of_states_mass_mₑ": 0.68, "effective_density_of_conduction_states_at_300_K_per_cm3": 1.4e+19, "conduction_bottom_at": "K", "distance_to_the_next_conduction_band_eV": 4.16, "hole_mass_mₑ": 0.97, "hole_masses_by_direction_mₑ": {"in the ab plane": 0.84, "along c": 1.4}, "hole_density_of_states_mass_mₑ": 1.6, "effective_density_of_valence_states_at_300_K_per_cm3": 5e+19, "valence_top_at": "Γ", "distance_to_the_next_valence_band_eV": 0.0}, "ground_state": {"method": "r²SCAN", "program": "dft", "energy_above_hull_meV_per_atom": 8, "magnetic_order": "none"}, "notes_on_the_results": {"notes": ["Two bands meet at the valence top.", "The remaining notes are on the crystal's structure and ground state.", "The crystal lies 8 meV per atom above another structure of this formula, a measured one (COD 9008836) in space group F-43m."]}, "run_times": {"this_property": ["r²SCAN single point with band energies, 6 runs (4 atoms, 196 k-points): from 4 s (bands at 3 k-points) to 6 s (bands at 320 k-points) on 4 vCPUs (AMD EPYC), summing to 32 s.", "BoltzTraP2, band interpolation and Boltzmann transport (4 atoms, 4 bands, 343 irreducible k-points): 67 s on 4 vCPUs (Intel Xeon).", "Together these used 6.6 vCPU-minutes."]}}